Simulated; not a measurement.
{"formula": "YbCu2", "space_group": "P6_3/mmc", "property": "orbital make-up of the electronic states", "method": {"name": "r²SCAN, with Löwdin's projections of the states", "program": "our DFT code", "known_error": "In our tests on 61 crystals, our DFT code and VASP agreed within 0.05 eV on a centre and 1 point on a share nine times in ten, but another choice of orbitals often changes a share by 10 to 60% of itself, and typically moves a centre by 0.1 eV, or by 0.3 for an early metal's d and 0.7 for a metal's p."}, "notes": ["Our DFT code projects the states on free atoms' orbitals, made orthogonal by Löwdin's method, and our own script averages over energy, so counts and shares are approximate.", "A shell's centre is the mean energy of the middle 80% of its filled states, over all its element's atoms, and its marks are the means around their 10% and 90% points. Its count includes its share of the bonds, so a formally empty shell has one too.", "Energies are from the Fermi level, and states are counted down to −12 eV, or −17 for Yb 5d. A shell may have gaps between its marks, so its centre is a mean and needn't be a level. Weight in a distant band can pull a mark far out, and the centre too.", "Densities of states are of both spins, and are converged to about 5%, except beside narrow peaks and in dips. Those at the Fermi level are averaged over about 0.1 eV, so beside a steep edge they take in its tail.", "The rest of the states lies in shells that aren't named, such as most elements' outer s, or in no orbital, as between the atoms. Most metals' empty p shells aren't projected on, so their neighbours' counts and shares take in part of that weight.", "The d shell of Yb is wide enough to take in part of the neighbours' states, so its weight in the filled states and at the Fermi level can be too high.", "These states are calculated without spin–orbit coupling, which would split Yb 4f.", "The remaining notes are on the crystal's structure and ground state.", "A real form can lie above another if it is made at high pressure or temperature. DFT can also misrank two forms, as r²SCAN puts rutile above anatase, and hcp Co above bcc.", "r²SCAN binds trivalent Yb too weakly, by about 0.6 eV for each Yb atom beyond its usual error, and divalent YbCl₂ by 0.4, in our tests against measurement. It also puts Yb's filled 4f levels too high, which narrows the gap of a compound of divalent Yb or closes it."], "structure": {"cell": {"a": 5.174, "c": 8.412}, "sites": [["Yb", "4f", "1/3", "2/3", 0.0591], ["Cu", "2a", 0, 0, 0], ["Cu", "6h", 0.835, 0.67, 0.25]], "relaxed_in": "r²SCAN", "starting_structure": "a calculated one from the Materials Project"}, "values": {"filled_shells": {"Yb 5d": {"electrons_per_atom": 2.2, "centre_eV": -2.74, "lower_mark_eV": -5.5, "upper_mark_eV": -0.3}, "Yb 4f": {"electrons_per_atom": 13.7, "centre_eV": -0.41, "lower_mark_eV": -0.5, "upper_mark_eV": -0.3}, "Cu 3d": {"electrons_per_atom": 9.7, "centre_eV": -3.15, "lower_mark_eV": -4.1, "upper_mark_eV": -2.2}}, "states_at_the_fermi_level_per_eV_per_atom": 0.63, "mean_states_per_eV_per_atom_in_ranges_from_the_fermi_level": {"−1.5 to 0 eV": 3.45, "−0.3 to 0 eV": null, "0 to 0.3 eV": 0.49, "0 to 1.5 eV": 0.49}, "shares_at_the_fermi_level_percent": {"Yb 5d": 35, "Yb 4f": 32, "Cu 3d": 13, "the rest": 19}, "states_at_the_fermi_level_per_eV_per_atom_of_its_element": {"Yb 5d": 0.67, "Yb 4f": 0.61, "Cu 3d": 0.13}}, "ground_state": {"method": "r²SCAN", "program": "our DFT code", "energy_above_hull_meV_per_atom": 8, "magnetic_order": "none"}, "notes_on_the_results": {"notes": ["No value is given for the mean density of states from −0.3 to 0 eV, since the k-mesh may be too coarse for it.", "Within 1.5 eV of the Fermi level the density of states, per eV and atom and averaged over about 0.1 eV, is highest (18.37) at −0.40 eV. It stays above half of that from −0.53 to −0.28 eV. Within 1.5 eV of the Fermi level it is lowest (0.36) at −1.10 eV.", "The remaining notes are on the crystal's structure and ground state.", "The crystal lies 8 meV per atom above another structure of this formula, a measured one (COD 1524587) in space group Imma."]}, "run_times": {"this_property": ["Our DFT code, r²SCAN single point with density of states (12 atoms, 320 k-points, 1,800-point k-mesh for the density of states): 64 s on 16 vCPUs (Intel Xeon)."]}}